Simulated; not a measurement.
{"property": "hyperfine couplings of a paramagnetic defect, as ESR and ENDOR would see them", "host": "α-Al₂O₃", "formula": "Al2O3", "defect": "Ga on a site of Al next to Mg on a site of Al", "symbol": "Ga_Al–Mg_Al", "charge": 2, "spin_S": "3/2", "method": "Every coupling is calculated by DFT, and not measured, in the plane-wave PAW program VASP 6.6.1 (a patched build), with the tensors as in Szász, Hornos, Marsman and Gali (Phys. Rev. B 88, 075202). Each is under its method's name: the screened hybrid HSE06; DD-PBE0, an unscreened hybrid with a share of 1/ε∞ = 0.322 of exact exchange (with ε∞ from r²SCAN in our DFT code); the meta-GGA r²SCAN; or the GGA PBEsol. With less exact exchange a trapped carrier tends to spread further. The cell has 190 sites, on r²SCAN's lattice from our DFT code, with the Γ point alone, a cutoff of 405 eV and the PAW files Al_GW, Ga_d_GW, Mg_pv and O. The starting structure and the spin came from an earlier search over sites, shapes and spins, in r²SCAN and HSE06 in our DFT code. HSE06 relaxed it at that spin, aiming at forces under 0.05 eV/Å. Each method was then made self-consistent at that one structure and spin, from HSE06's orbitals. The contact term includes VASP's perturbative term for the core's polarisation at O, which VASP finds with a GGA's potential in every method. It leaves out the frozen core's polarisation at Al, Ga and Mg. No zero-field splitting is given, since this method can't give one for spins on heavier atoms or on separate anions. The calculation is scalar-relativistic, with no spin–orbit coupling, and so has no g shift and no orbital term. It has no vibrations either. Nuclear spins, moments and abundances are from EasySpin's table, after Stone (IAEA INDC(NDS)-0658 and 0650).", "lab_check": "For nuclei other than transition-metal guests' own, the method passed its check against 73 measured couplings of 45 centres: HSE06's median error in a coupling's size was 7%, with 65 within 30%. DD-PBE0's was 7%, r²SCAN's 10% and PBEsol's 19%. HSE06's median error in 16 measured quadrupole couplings' sizes was 8%, and 58 of 71 centres had the point group of their source's model. Signs weren't checked, and many of the measured values were read from abstracts or from others' tables. Another 8 measured centres have no finished calculation.", "known_error": "In tests in HSE06 on a few centres, the largest coupling of the atom with the most spin changed by up to 7% in a cell twice as large (5 centres, in SiC, AlN, Si₃N₄ and HfO₂), by up to 3% with a higher cutoff and finer grids (9 centres), and by under 1% when relaxed further (10). In the first two of those tests, weaker couplings changed by up to 11% and 6%. All of those were at the Γ point. For five more centres in smaller cells of InGaZnO₄, In₂O₃ and ZnO, three of them at a mean-value point, the higher cutoff and finer grids changed none by over 4%. In narrower gaps the spin reaches further, and the errors are larger: for Se⁺ in Si, in PBEsol, 512 sites on a mesh changed the nearest Si's coupling by about 20%, and a weaker one by over a factor of two. Each PAW file was tested on a few small radicals or free ions, against all-electron X2C in PySCF in the same functional, with the coupling's operator by our own code. Each isotope below has VASP's error in a for the worst test with s-like spin, and for the worst with pure p or d spin, whose a comes from polarisation alone, where there was such a test. Those errors are percentages of the all-electron HSE06 value, and a positive one lies on the side away from zero. With p or d spin, much of r²SCAN's and PBEsol's difference from HSE06 in a is this error in the core's treatment, so b and the atoms' spins compare the functionals more fairly. The field gradients weren't tested in that way. Quadrupole couplings of B, Zn, Ga, Ge and In may be somewhat off. Searching 61 defects again, with three times the random moves, found a lower state at 7 of their 183 stable charges (4%).", "definitions": "Couplings are for H = S·A·I, with the state's whole spin S, and include the sign of the isotope's magnetic moment. The isotropic part a is the contact term. The axial part b is half of the dipolar principal value of largest size, so an axial tensor has a + 2b along its axis and a − b across it. At g = 2, 28.0 MHz splits a line by 1 mT. Vzz is the electric field gradient's principal value of largest size, and η is |Vxx − Vyy|/|Vzz|. In the methods other than HSE06, b and Vzz are from the principal values whose axes lie nearest to HSE06's. An atom's spin is the net spin, in electrons, of all the space that is nearer to it than to any other atom, so a vacancy's is shared among its neighbours. The parts by angular momentum are those within its PAW sphere, which misses much of a diffuse orbital and can take in some of a neighbour's. Places are in Å from the defect's middle. They and the axes are in the Cartesian frame of the primitive cell below. A small v is a vacancy.", "notes": ["Another state, with Sz = 1/2, was relaxed too, and in HSE06 lies 0.02 eV above this one. That one has opposed spins, and so is a mixture of spin states, whose own energies usually lie further apart.", "The quadrupole coupling of Al may be somewhat too small, through its PAW file."], "structure_in_HSE06": {"in_words": "One Ga lies on a 6-fold site of Al, with 6 O at 1.87 to 2.08 Å. One Mg lies between the sites, with 6 O at 1.89 to 2.22 Å. A 6-fold site of Al is empty, 3.58 Å from the Ga and 1.38 Å from the Mg. Those two atoms are 2.93 Å apart.", "atoms_as_element_x_y_z_spin": ["Ga 0.02 -1.87 -1.03 0.00", "Mg -0.01 0.94 -0.17 0.00", "O -0.77 -3.36 -1.82 0.00", "O 1.72 -1.71 -1.84 0.00", "O 0.98 2.45 0.38 0.03", "O -1.82 1.04 0.38 0.03", "O 0.83 -0.65 0.43 0.04", "O -0.91 -0.34 -1.74 0.00", "O 0.73 -3.15 0.39 0.00", "O -1.48 -1.78 0.41 0.01", "O 1.54 0.97 2.69 0.80", "O -0.83 2.25 2.70 0.80", "O -0.75 -0.44 2.71 0.80", "O 1.56 0.84 -1.72 0.00", "O -0.72 2.35 -1.73 0.00"]}, "spin_on_all_atoms_by_element": {"HSE06": {"Al": -0.06, "Ga": 0.0, "Mg": 0.0, "O": 3.06}, "DD-PBE0": {"Al": -0.06, "Ga": 0.0, "Mg": 0.0, "O": 3.06}, "r²SCAN": {"Al": -0.06, "Ga": 0.0, "Mg": 0.0, "O": 3.06}, "PBEsol": {"Al": -0.03, "Ga": 0.0, "Mg": 0.0, "O": 3.03}}, "isotopes": {"⁶⁹Ga": {"I": "3/2", "γ/2π_MHz/T": 10.248, "Q_barn": 0.171, "natural_abundance_percent": 60.108, "tests_on_radicals": {"with s-like spin": {"all_electron_a_in_HSE06_MHz": 1783, "VASP's_error_percent": {"HSE06": -1, "r²SCAN": -3, "PBEsol": 0}}, "with pure p spin": {"all_electron_a_in_HSE06_MHz": -310, "VASP's_error_percent": {"HSE06": 22, "r²SCAN": 31, "PBEsol": 5}}, "VASP's_error_in_b_in_HSE06_percent": -2}}, "²⁵Mg": {"I": "5/2", "γ/2π_MHz/T": -2.608, "Q_barn": 0.199, "natural_abundance_percent": 10.0, "tests_on_radicals": {"with s-like spin": {"all_electron_a_in_HSE06_MHz": -177, "VASP's_error_percent": {"HSE06": 0, "r²SCAN": -6, "PBEsol": 0}}, "VASP's_error_in_b_in_HSE06_percent": 1}}, "¹⁷O": {"I": "5/2", "γ/2π_MHz/T": -5.774, "Q_barn": -0.0256, "natural_abundance_percent": 0.038, "tests_on_radicals": {"with s-like spin": {"all_electron_a_in_HSE06_MHz": -275, "VASP's_error_percent": {"HSE06": 3, "r²SCAN": 15, "PBEsol": 6}}, "with pure p spin": {"all_electron_a_in_HSE06_MHz": -58.8, "VASP's_error_percent": {"HSE06": 5, "r²SCAN": 69, "PBEsol": 19}}, "VASP's_error_in_b_in_HSE06_percent": 2}}, "²⁷Al": {"I": "5/2", "γ/2π_MHz/T": 11.103, "Q_barn": 0.1466, "natural_abundance_percent": 100.0, "tests_on_radicals": {"with s-like spin": {"all_electron_a_in_HSE06_MHz": 640, "VASP's_error_percent": {"HSE06": -1, "r²SCAN": -5, "PBEsol": 0}}, "with pure p spin": {"all_electron_a_in_HSE06_MHz": -118, "VASP's_error_percent": {"HSE06": 4, "r²SCAN": 11, "PBEsol": -4}}, "VASP's_error_in_b_in_HSE06_percent": 0}}}, "about_the_shells": "No symmetry was imposed on the runs. The approximate point group has those of the crystal's operations that keep the nearby atoms within 0.07 Å (0.2 Å in a flexible network, if its bonds match), and the main spins and their couplings within 15%, in HSE06 or on a mesh if one was run. Spins and tensors are averaged over it, since the supercell and its k-point often have less symmetry than the defect. Where they split like nuclei by more than that, the group found is too low. A shell is the nuclei of one element that lie about as far from the defect's middle and whose principal values match within about 5% of the largest, by symmetry or by chance. Its values are their mean, and its place, neighbours and axis are those of one of them. Only the defect's own atoms, those with the most spin and the most strongly coupled are given, and none that lies nearly as close to the defect's image in the next cell. The values are for one frozen structure, whose spin can be gathered on fewer atoms than ESR finds. A real centre that hops or tunnels between like distortions shows their average, and one on another of the host's sites may differ.", "approximate_point_group": "C1", "shells": [{"nucleus": "⁶⁹Ga", "count": 1, "role": "the defect's own", "place_Å": "0.02 -1.87 -1.03", "from_the_nearest_atom_with_the_most_spin_Å": 4.92, "neighbours": "6 O at 1.87 to 2.08 Å", "spin_on_each_atom": {"HSE06": 0.0, "DD-PBE0": 0.0, "r²SCAN": 0.001, "PBEsol": 0.002}, "spin_in_its_sphere_in_HSE06": {"s": -0.001, "d": 0.001}, "isotropic_a_MHz": {"HSE06": -3.31, "DD-PBE0": -2.51, "r²SCAN": -5.14, "PBEsol": -4.24}, "axial_b_MHz": {"HSE06": 0.32, "DD-PBE0": 0.29, "r²SCAN": 0.41, "PBEsol": 0.51}, "principal_values_in_HSE06_MHz": [-3.63, -3.62, -2.67], "axis_of_b_in_HSE06": "0.12 0.59 0.80", "quadrupole_coupling_eQVzz/h_MHz": {"HSE06": 13.1, "DD-PBE0": 13.3, "r²SCAN": 12.6, "PBEsol": 12.2}, "η_in_HSE06": 0.97}, {"nucleus": "²⁵Mg", "count": 1, "role": "the defect's own", "place_Å": "-0.01 0.94 -0.17", "from_the_nearest_atom_with_the_most_spin_Å": 3.25, "neighbours": "6 O at 1.89 to 2.22 Å", "spin_on_each_atom": {"HSE06": -0.003, "DD-PBE0": -0.003, "r²SCAN": -0.002, "PBEsol": -0.001}, "isotropic_a_MHz": {"HSE06": 0.04, "DD-PBE0": 0.09, "r²SCAN": -0.06, "PBEsol": -0.12}, "axial_b_MHz": {"HSE06": -0.07, "DD-PBE0": -0.08, "r²SCAN": -0.07, "PBEsol": -0.06}, "principal_values_in_HSE06_MHz": [0.12, 0.12, -0.1], "axis_of_b_in_HSE06": "0.01 0.00 1.00", "quadrupole_coupling_eQVzz/h_MHz": {"HSE06": 14.9, "DD-PBE0": 14.9, "r²SCAN": 15.0, "PBEsol": 14.2}, "η_in_HSE06": 0.07}, {"nucleus": "¹⁷O", "count": 1, "role": "the one with the most spin in HSE06", "place_Å": "1.54 0.97 2.69", "neighbours": "3 Al at 1.90 to 2.00 Å", "spin_on_each_atom": {"HSE06": 0.804, "DD-PBE0": 0.843, "r²SCAN": 0.722, "PBEsol": 0.619}, "spin_in_its_sphere_in_HSE06": {"s": 0.013, "p": 0.659}, "isotropic_a_MHz": {"HSE06": -18.5, "DD-PBE0": -20.9, "r²SCAN": -31.8, "PBEsol": -9.72}, "core's_part_of_a_in_HSE06_MHz": 35.1, "axial_b_MHz": {"HSE06": -40.5, "DD-PBE0": -42.4, "r²SCAN": -36.2, "PBEsol": -28.9}, "principal_values_in_HSE06_MHz": [-99.5, 23.2, 20.8], "axis_of_b_in_HSE06": "0.47 0.38 0.79", "quadrupole_coupling_eQVzz/h_MHz": {"HSE06": -12.6, "DD-PBE0": -13.4, "r²SCAN": -10.8, "PBEsol": -7.82}, "η_in_HSE06": 0.14}, {"nucleus": "¹⁷O", "count": 1, "place_Å": "-0.83 2.25 2.70", "from_the_nearest_atom_with_the_most_spin_Å": 2.69, "neighbours": "3 Al at 1.90 to 1.99 Å", "spin_on_each_atom": {"HSE06": 0.801, "DD-PBE0": 0.84, "r²SCAN": 0.724, "PBEsol": 0.62}, "spin_in_its_sphere_in_HSE06": {"s": 0.013, "p": 0.656}, "isotropic_a_MHz": {"HSE06": -18.3, "DD-PBE0": -20.6, "r²SCAN": -31.7, "PBEsol": -9.57}, "core's_part_of_a_in_HSE06_MHz": 34.9, "axial_b_MHz": {"HSE06": -40.4, "DD-PBE0": -42.3, "r²SCAN": -36.4, "PBEsol": -29.2}, "principal_values_in_HSE06_MHz": [-99.1, 23.3, 21.0], "axis_of_b_in_HSE06": "-0.56 0.23 0.79", "quadrupole_coupling_eQVzz/h_MHz": {"HSE06": -12.6, "DD-PBE0": -13.4, "r²SCAN": -10.9, "PBEsol": -7.97}, "η_in_HSE06": 0.14}, {"nucleus": "¹⁷O", "count": 1, "place_Å": "-0.75 -0.44 2.71", "from_the_nearest_atom_with_the_most_spin_Å": 2.69, "neighbours": "3 Al at 1.90 to 1.99 Å", "spin_on_each_atom": {"HSE06": 0.8, "DD-PBE0": 0.839, "r²SCAN": 0.725, "PBEsol": 0.623}, "spin_in_its_sphere_in_HSE06": {"s": 0.013, "p": 0.656}, "isotropic_a_MHz": {"HSE06": -18.1, "DD-PBE0": -20.5, "r²SCAN": -31.6, "PBEsol": -9.4}, "core's_part_of_a_in_HSE06_MHz": 34.9, "axial_b_MHz": {"HSE06": -40.4, "DD-PBE0": -42.3, "r²SCAN": -36.6, "PBEsol": -29.6}, "principal_values_in_HSE06_MHz": [-99.0, 23.4, 21.3], "axis_of_b_in_HSE06": "0.07 -0.60 0.80", "quadrupole_coupling_eQVzz/h_MHz": {"HSE06": -12.6, "DD-PBE0": -13.4, "r²SCAN": -10.9, "PBEsol": -8.13}, "η_in_HSE06": 0.14}, {"nucleus": "¹⁷O", "count": 1, "place_Å": "-1.64 -1.68 4.66", "from_the_nearest_atom_with_the_most_spin_Å": 4.59, "neighbours": "4 Al at 1.87 to 2.02 Å", "spin_on_each_atom": {"HSE06": 0.128, "DD-PBE0": 0.108, "r²SCAN": 0.147, "PBEsol": 0.161}, "spin_in_its_sphere_in_HSE06": {"s": 0.003, "p": 0.114}, "isotropic_a_MHz": {"HSE06": -6.56, "DD-PBE0": -6.86, "r²SCAN": -8.39, "PBEsol": -4.26}, "core's_part_of_a_in_HSE06_MHz": 6.2, "axial_b_MHz": {"HSE06": -7.5, "DD-PBE0": -6.52, "r²SCAN": -8.41, "PBEsol": -8.71}, "principal_values_in_HSE06_MHz": [-21.6, 0.99, 0.89], "axis_of_b_in_HSE06": "-0.44 -0.47 0.77", "quadrupole_coupling_eQVzz/h_MHz": {"HSE06": -0.98, "DD-PBE0": -0.99, "r²SCAN": -1.05, "PBEsol": -1.16}, "η_in_HSE06": 0.81}, {"nucleus": "¹⁷O", "count": 1, "place_Å": "-1.46 3.65 4.65", "from_the_nearest_atom_with_the_most_spin_Å": 4.47, "neighbours": "4 Al at 1.87 to 2.02 Å", "spin_on_each_atom": {"HSE06": 0.126, "DD-PBE0": 0.107, "r²SCAN": 0.146, "PBEsol": 0.158}, "spin_in_its_sphere_in_HSE06": {"s": 0.003, "p": 0.113}, "isotropic_a_MHz": {"HSE06": -6.41, "DD-PBE0": -6.69, "r²SCAN": -8.24, "PBEsol": -4.16}, "core's_part_of_a_in_HSE06_MHz": 6.15, "axial_b_MHz": {"HSE06": -7.43, "DD-PBE0": -6.45, "r²SCAN": -8.34, "PBEsol": -8.58}, "principal_values_in_HSE06_MHz": [-21.3, 1.07, 0.97], "axis_of_b_in_HSE06": "-0.19 0.61 0.77", "quadrupole_coupling_eQVzz/h_MHz": {"HSE06": -0.98, "DD-PBE0": -0.99, "r²SCAN": -1.05, "PBEsol": -1.15}, "η_in_HSE06": 0.82}, {"nucleus": "²⁷Al", "count": 1, "place_Å": "-0.01 0.93 3.94", "from_the_nearest_atom_with_the_most_spin_Å": 2.0, "neighbours": "6 O at 1.83 to 2.00 Å", "spin_on_each_atom": {"HSE06": -0.016, "DD-PBE0": -0.016, "r²SCAN": -0.017, "PBEsol": -0.012}, "spin_in_its_sphere_in_HSE06": {"s": -0.005, "p": -0.009, "d": -0.004}, "isotropic_a_MHz": {"HSE06": -13.3, "DD-PBE0": -13.7, "r²SCAN": -12.5, "PBEsol": -11.5}, "axial_b_MHz": {"HSE06": -0.04, "DD-PBE0": -0.05, "r²SCAN": -0.03, "PBEsol": 0.02}, "principal_values_in_HSE06_MHz": [-13.3, -13.2, -13.2], "quadrupole_coupling_eQVzz/h_MHz": {"HSE06": 6.02, "DD-PBE0": 6.23, "r²SCAN": 5.41, "PBEsol": 5.23}, "η_in_HSE06": 0.02}], "agreement_between_methods": {"about": "Each is against HSE06. The overlap is 1 − Σ|s − s′|/Σ(|s| + |s′|) over all atoms, and is 1 where their spins are the same. The counts and the mean are over the shells above that have a principal value of 5 MHz or more in HSE06, and the mean is of the changes' sizes, in the principal value whose axis lies nearest to that of HSE06's largest.", "DD-PBE0": {"overlap_of_the_atoms'_spins": 0.96, "shells_with_the_same_sign_of_a": "6 of 6", "same_strongest_shell": true, "mean_change_in_the_largest_principal_value_percent": 6}, "r²SCAN": {"overlap_of_the_atoms'_spins": 0.92, "shells_with_the_same_sign_of_a": "6 of 6", "same_strongest_shell": false, "mean_change_in_the_largest_principal_value_percent": 9}, "PBEsol": {"overlap_of_the_atoms'_spins": 0.82, "shells_with_the_same_sign_of_a": "6 of 6", "same_strongest_shell": false, "mean_change_in_the_largest_principal_value_percent": 18}}, "host_crystal": {"space_group": "R-3c", "primitive_cell_Å": ["-4.7596 0.0000 0.0000", "2.3798 -4.1219 0.0000", "-2.3798 1.3740 4.3321"], "supercell_matrix": [[-2, -3, -1], [0, 2, -1], [3, 0, -1]], "nearest_image_Å": 12.7}, "run_times": ["a rough start in PBEsol or PBEsol+U, an HSE06 relaxation, and the couplings in HSE06 and then in the three other methods, in VASP (190 atoms): 4,973 s on 16 vCPUs (AMD EPYC).", "a rough start in PBEsol or PBEsol+U and an HSE06 relaxation of the other state, in VASP (190 atoms): 2,633 s on 16 vCPUs (Intel Xeon)."]}